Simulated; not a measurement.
{"formula": "Rb3OBr", "space_group": "Pm-3m", "property": "phonon spectrum", "method": {"name": "harmonic phonons by finite displacements in r²SCAN+rVV10", "program": "Our DFT code for the forces and phonopy 4.13 for the interpolation, with our own scripts for the force constants and sums", "known_error": "In our tests of r²SCAN, 11 of 136 crystals with a measured structure had an imaginary mode, and in 7 crystals whose lowest mode was at 20i to 73i cm⁻¹, VASP's lay within 9 cm⁻¹ of it."}, "notes": ["The force constants are from frozen waves at 10 distinct wavevectors, on a superlattice that is at least 21 Å across.", "The LO–TO splitting is from Born charges and ε∞ found by perturbation theory in our DFT code with r²SCAN.", "The optical frequencies at Γ are without the shift of the longitudinal modes.", "The zone's boundary is listed only where a wave doubles the cell.", "The dispersion's lines are in the reciprocal axes of the conventional cell, and run from Γ up to the wave that doubles the primitive cell. A point with * is interpolated, which is least sure for the lowest branches, and can make a real mode imaginary. At ζ = 0 the longitudinal modes have their shift for that direction.", "A negative frequency is an imaginary one.", "The remaining notes are on the crystal's structure and ground state.", "A real form can lie above another if it is made at high pressure or temperature. DFT can also misrank two forms, as r²SCAN puts rutile above anatase, and hcp Co above bcc."], "caution": "Some of these results are doubtful; see the notes after them.", "values": {"has_imaginary_modes": true, "most_imaginary_frequency_cm-1": -24, "most_imaginary_at": "R", "highest_frequency_cm-1": 312, "optical_frequencies_at_gamma_cm-1": [22, 22, 22, 47, 47, 47, 74, 74, 74, 204, 204, 204], "highest_longitudinal_frequency_at_gamma_cm-1": 290, "frequencies_at_zone_boundary_cm-1": {"R": [-24, -24, -24, 49, 49, 49, 64, 64, 64, 94, 94, 152, 302, 302, 302], "M": [-24, 36, 36, 38, 38, 48, 56, 56, 72, 74, 95, 144, 215, 298, 298], "X": [23, 23, 30, 35, 35, 48, 48, 60, 67, 74, 74, 131, 210, 210, 312]}, "dispersion_cm-1": {"(ζ, 0, 0)": {"ζ = 0": [0, 0, 0, 22, 22, 22, 47, 47, 64, 74, 74, 91, 204, 204, 290], "ζ = 1/8*": [11, 11, 23, 23, 23, 25, 47, 47, 70, 74, 74, 95, 205, 205, 293], "ζ = 1/4": [19, 19, 26, 28, 28, 41, 47, 47, 74, 74, 74, 111, 207, 207, 301], "ζ = 3/8*": [22, 22, 29, 33, 33, 48, 48, 53, 71, 74, 74, 126, 209, 209, 309], "ζ = 1/2": [23, 23, 30, 35, 35, 48, 48, 60, 67, 74, 74, 131, 210, 210, 312]}, "(ζ, ζ, 0)": {"ζ = 0": [0, 0, 0, 22, 22, 22, 47, 47, 64, 74, 74, 91, 204, 204, 290], "ζ = 1/8*": [16, 18, 24, 24, 26, 32, 47, 47, 69, 74, 88, 96, 206, 215, 290], "ζ = 1/4": [9, 27, 30, 33, 35, 47, 48, 49, 71, 74, 100, 116, 210, 251, 294], "ζ = 3/8*": [-19, 34, 34, 38, 38, 48, 52, 55, 72, 74, 98, 136, 213, 285, 297], "ζ = 1/2": [-24, 36, 36, 38, 38, 48, 56, 56, 72, 74, 95, 144, 215, 298, 298]}, "(ζ, ζ, ζ)": {"ζ = 0": [0, 0, 0, 22, 22, 22, 47, 47, 64, 74, 74, 91, 204, 204, 290], "ζ = 1/8*": [18, 19, 19, 31, 31, 35, 47, 47, 67, 88, 88, 97, 217, 217, 288], "ζ = 1/4": [-6, 17, 17, 47, 47, 47, 49, 49, 69, 99, 99, 120, 254, 254, 292], "ζ = 3/8*": [-20, -16, -16, 48, 48, 49, 60, 60, 67, 97, 97, 143, 289, 289, 299], "ζ = 1/2": [-24, -24, -24, 49, 49, 49, 64, 64, 64, 94, 94, 152, 302, 302, 302]}}, "density_of_states": {"bin_width_cm-1": 20, "percent_of_modes": [6, 16, 27, 10, 11, 1, 4, 1, 0, 0, 4, 3, 2, 2, 6, 3], "percent_imaginary": 4.8}, "mean_frequency_cm-1": null, "zero_point_energy_meV_per_atom": null, "vibrational_entropy_J_per_K_mol_atoms": null, "isochoric_heat_capacity_J_per_K_mol_atoms": null}, "structure": {"cell": {"a": 5.426}, "sites": [["Rb", "3c", 0, 0.5, 0.5], ["O", "1b", 0.5, 0.5, 0.5], ["Br", "1a", 0, 0, 0]], "relaxed_in": "r²SCAN+rVV10", "starting_structure": "a calculated one from the Materials Project"}, "ground_state": {"method": "r²SCAN+rVV10", "program": "our DFT code", "energy_above_hull_meV_per_atom": 24, "magnetic_order": "none"}, "notes_on_the_results": {"notes": ["There are imaginary modes at 6 of the 10 wavevectors that were calculated. The lowest calculated mode is 24i cm⁻¹ at R. It has 100% of its kinetic energy on Rb. Rb moves furthest. So the crystal would probably distort at 0 K, unless zero-point motion prevents it. Heat can make such a structure stable, which harmonic phonons can't show.", "The sums over the modes don't count as values, since they need every mode to be real. With every imaginary mode, which is 4.8% of all, taken as a real one of the same size, the sums over the zone give a mean frequency of 97 cm⁻¹, a zero-point energy of 18.1 meV per atom, and at 298 K an entropy of 54.2 and a heat capacity of 24.2 J/(K·mol of atoms). The lowest gap in the spectrum runs from 152 to 204 cm⁻¹.", "The remaining notes are on the crystal's structure and ground state.", "The crystal lies 24 meV per atom above another structure of this formula, one built by analogy with a form of Rb₃OCl, in space group Pnma.", "At its size, the gap in r²SCAN+rVV10 is typically 20 to 40% too narrow, by our tests, and can be under half the real one."]}, "run_times": {"this_property": ["Our DFT code, r²SCAN+rVV10 single point (5 atoms, 8×8×8 k-mesh): 8 s on 4 vCPUs (AMD EPYC).", "Our DFT code, r²SCAN+rVV10 single point, 24 runs: from 9 s (5 atoms, 8×8×8 k-mesh) to 43 s (20 atoms, 128 k-points) on 16 vCPUs (AMD EPYC), summing to 12 min.", "Our DFT code, r²SCAN DFPT permittivity and Born charges with their ground state (5 atoms, 256 k-points, further k-points of its own for the field's response): 19 s on 4 vCPUs (AMD EPYC).", "phonopy, phonon spectrum and thermal properties from given force constants (5 atoms): 2 s on 4 vCPUs (AMD EPYC).", "phonopy, phonon density of states from given force constants (5 atoms): 2 s on 4 vCPUs (AMD EPYC).", "phonopy, phonon dispersion from given force constants (5 atoms): 1 s on 4 vCPUs (AMD EPYC).", "Together these used 3.1 vCPU-hours."]}}